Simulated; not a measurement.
{"formula": "MnGeTeO6", "space_group": "P312", "property": "effective masses", "method": {"name": "r²SCAN+U without spin–orbit coupling or phonons, as the bare bands' conductivity masses, averaged over each edge's carriers at 300 K", "program": "The DFT code and BoltzTraP2 26.3.1"}, "notes": ["A carrier's mass is the harmonic mean over directions.", "The distance to the next band is the least at one k-point, among the states within 0.1 eV of the edge.", "The masses are averaged over magnetic domains.", "The moments are held in their order, which a real crystal may have lost at 300 K. Another order, even of nearly the same energy, can halve or double a heavy mass.", "The magnetic cell is 4 times as large as the crystal's primitive cell. That folds the bands, so the next band can be the same one, brought from another wavevector.", "These masses can depend strongly on the U, and with the same U two codes differed by a quarter in one of our tests. Real carriers in such a crystal may hop as small polarons, which are left out.", "The remaining notes are on the crystal's structure and ground state.", "In our tests on oxides of divalent Mn or Ni, the gap in r²SCAN with a U was mostly too narrow, by up to 1.8 eV.", "r²SCAN+U can choose the wrong magnetic order, or give one to a crystal that really has none."], "caution": "Some of these results are doubtful; see the notes after them.", "values": {"electron_mass_mₑ": 0.38, "electron_masses_by_direction_mₑ": {"in the ab plane": 0.34, "along c": 0.46}, "electron_density_of_states_mass_mₑ": 0.37, "effective_density_of_conduction_states_at_300_K_per_cm3": 5.7e+18, "distance_to_the_next_conduction_band_of_its_spin_eV": 1.36, "hole_mass_mₑ": 13, "hole_masses_by_direction_mₑ": {"in the ab plane": 11, "along c": 18}, "hole_density_of_states_mass_mₑ": 15, "effective_density_of_valence_states_at_300_K_per_cm3": 1.4e+21, "distance_to_the_next_valence_band_of_its_spin_eV": 0.02}, "structure": {"cell": {"a": 5.012, "c": 4.697}, "sites": [["Mn", "1a", 0, 0, 0], ["Ge", "1d", "1/3", "2/3", 0.5], ["Te", "1f", "2/3", "1/3", 0.5], ["O", "6l", 0.0045, 0.3655, 0.7235]], "relaxed_in": "r²SCAN+U (U = 1.7 eV on Mn)", "starting_structure": "a calculated one from the Open Quantum Materials Database"}, "ground_state": {"method": "r²SCAN+U", "program": "dft", "energy_above_hull_meV_per_atom": 0, "magnetic_order": "antiferromagnetic"}, "notes_on_the_results": {"on_the_method": {"known_error": "We have no test on magnets or on bands as narrow as its holes', whose masses depend strongly on the functional and the U, and whose real carriers often hop as small polarons."}}, "run_times": {"this_property": ["r²SCAN+U single point with band energies, 7 runs (36 atoms, 128 k-points, spin-polarised): from 68 s (bands at 1 k-point) to 5.6 min (bands at 320 k-points) on 16 vCPUs (AMD EPYC), summing to 24 min.", "BoltzTraP2, band interpolation and Boltzmann transport (36 atoms, 10 bands, 457 irreducible k-points): 17 s on 4 vCPUs (Intel Xeon).", "Together these used 6.5 vCPU-hours."]}}